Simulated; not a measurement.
{"formula": "Dy(H2PO2)3", "space_group": "C2/m", "property": "large polarons", "method": {"name": "r²SCAN+rVV10, by Fröhlich's model and Feynman's solution of it, from the band masses, the Born charges and the vibrations at Γ, with the response to a field in r²SCAN", "program": "our DFT code", "known_error": "In our tests on six simple semiconductors and halides, the electrons' coupling lay within 20% of the value that follows from measurements in five (listed by Devreese, arXiv:cond-mat/0004497) and was half of it in CuCl (whose measured phonon we took from memory), and holes, edges of d or f bands and compounds of Pb, Bi or Po weren't tested; none of those tests used our PAW files with 4f in the core."}, "notes": ["With 4f held in the core, the band edges are those of the other electrons, and the real crystal may have a 4f level between them.", "Masses are in electron masses, at the polar phonons' energy from each band edge, and α is the Fröhlich coupling. The model leaves out short-range forces, which can trap a carrier whatever its α.", "Here k is in the reciprocal vectors of the cell that is given.", "The remaining notes are on the crystal's structure and ground state.", "Dy is calculated as trivalent, with its 4f electrons held in the core, so their moment and levels are left out. Its PAW file is pslibrary's, regenerated with an added f projector that was set by agreement with VASP.", "The gap in r²SCAN+rVV10 is usually too narrow, but the 4f levels that are left out, above all Pr's and Tb's, can really lie inside a wide gap, and make the real one narrower still."], "caution": "Some of these results are doubtful; see the notes after them.", "structure": {"cell": {"a": 13.755, "b": 5.733, "c": 11.86, "beta": 121.88}, "sites": [["Dy", "2a", 0, 0, 0], ["Dy", "2c", 0, 0, 0.5], ["H", "4i", 0.2029, 0, 0.3887], ["H", "4i", 0.2829, 0, 0.2664], ["H", "4i", 0.3238, 0, 0.6464], ["H", "4i", 0.5152, 0, 0.7668], ["H", "8j", 0.2384, 0.1941, 0.8739], ["P", "4i", 0.1694, 0, 0.8566], ["P", "4i", 0.3093, 0, 0.3985], ["P", "4i", 0.4178, 0, 0.7779], ["O", "4i", 0.0657, 0, 0.7168], ["O", "4i", 0.1459, 0, 0.9679], ["O", "8j", 0.0847, 0.2762, 0.1562], ["O", "8j", 0.1287, 0.2755, 0.5353]], "relaxed_in": "r²SCAN+rVV10", "starting_structure": "a calculated one from the Materials Project"}, "values": {"electron_frohlich_coupling": null, "electron_polaron_binding_meV": null, "electron_polaron_mass_m_e": null, "hole_frohlich_coupling": null, "hole_polaron_binding_meV": null, "hole_polaron_mass_m_e": null, "mean_longitudinal_polar_phonon_meV": null}, "ground_state": {"method": "r²SCAN+rVV10", "program": "our DFT code", "energy_above_hull_meV_per_atom": 75, "magnetic_order_without_4f_moments": "none"}, "notes_on_the_results": {"notes": ["A vibration at Γ is imaginary, at 85i cm⁻¹, so the crystal would distort. That vibration's kinetic energy is 58% O, 26% H and 16% P.", "ε∞ is 2.58. What follows is for the undistorted crystal, and leaves out any vibration that stays imaginary with the long wave's own field. By the others, 1/ε∞ − 1/ε₀, as a mean over directions, is 0.221. The longitudinal polar modes that screen most lie between 10 and 150 meV. One mean stands for them only roughly. Of all this, only ε∞ counts as a value.", "Electrons, at the zone-boundary point k = (0, 0, 0.5): the conductivity mass is 1.5, and α uses ⟨√m⟩² = 1.6. Summed over the polar modes, α is 6.07, and with a mean phonon of 37 meV the length √(ħ/2mω) is 8.1 Å. The polaron is bound by 251 meV, and its mass is 13. The polaron's binding and mass are unsure, since so strongly coupled a carrier may well trap itself and hop, which a large polaron's model doesn't describe. None of these numbers for the electrons counts as a value, since the crystal would distort, and since in r²SCAN+rVV10 another valley at a point near k = (1, 0, −0.5), or a flat stretch of the band, lies within 0.05 eV of their edge, and the model leaves that out.", "Holes, at the zone-boundary point k = (1, 0, 0): the conductivity mass is 2.4, and α uses ⟨√m⟩² = 3.9. Summed over the polar modes, α is 9.67, and with a mean phonon of 36 meV the length √(ħ/2mω) is 5.2 Å. The polaron is bound by 466 meV, and its mass is 460. With the band's anisotropy, the coupling is taken to add to the polaron's mass as α = 11.07 would in a round band. By direction and band, the masses run from about 2.0 to 23 or more, so one mass stands for them only roughly. The polaron's binding and mass are unsure, since so strongly coupled a carrier may well trap itself and hop, which a large polaron's model doesn't describe. None of these numbers for the holes counts as a value, since the crystal would distort, and since their band is so far from a parabola that the fitted conductivity mass may be far too light."]}, "run_times": {"this_property": ["Our DFT code, r²SCAN+rVV10 finite-difference Γ-point phonons with their ground state (32 atoms, 24 k-points): 40 min on 16 vCPUs (AMD EPYC).", "Our DFT code, r²SCAN DFPT permittivity and Born charges with their ground state (32 atoms, 24 k-points): 1.7 min on 16 vCPUs (AMD EPYC).", "Our DFT code, r²SCAN+rVV10 single point with band energies, 4 runs (32 atoms, 24 k-points): from 8 s (bands at 22 k-points) to 15 s (bands at 105 k-points) on 16 vCPUs (AMD EPYC), summing to 46 s.", "Our DFT code, r²SCAN+rVV10 single point with band energies (32 atoms, 24 k-points, bands at 1 k-point): 15 s on 4 vCPUs (AMD EPYC).", "Together these used 11 vCPU-hours."]}}